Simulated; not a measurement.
{"title": "HCl splitting its H–Cl bond, from starts over GaF₂ and N, on GaN(0001), with three F for every four top Ga atoms", "sort": "a cation's further halogenation", "process": "chemical etching, by neutral molecules or atoms in a vacuum, with no ions, light or solvent", "equation": "*GaF₂ + HCl(g) → *GaF₂–Cl + H (on 1 N), where Cl115 is shared with Ga96 and Ga92", "notation": "A star marks an atom that is bound to the rest of the solid, a dot a dangling bond, and (g) one molecule or atom in the gas. A cation is written with every halogen that touches it, shared ones included, and without its other anions, so that isn't its valence.", "surface": "GaN(0001), with three F for every four top Ga atoms.", "molecules": ["HCl, hydrogen chloride"], "series": [{"series": "A molecule parts over two of the surface's atoms (the proton's relay: none; the surface: GaN(0001), with three F for every four top Ga atoms; the site: 1; the cation's halogens: F₂; the atoms to which its halves are drawn: Ga and N)", "what_changes": "the etchant", "here": "HCl"}, {"series": "A molecule parts over two of the surface's atoms (the etchant: HCl; the proton's relay: none; the cation's halogens: F₂; the atoms to which its halves are drawn: a cation and N)", "what_changes": "the surface and its site", "here": "GaN(0001), with three F for every four top Ga atoms; site 1, Ga and N"}], "method": {"slab": "The slab was cut from the bulk crystal, with 4 bilayers, and H on three in four of the back's N atoms, which fills its bands. The lowest 2 bilayers and those H are held. The top's arrangement is the lowest in DFT of several that annealing with the learned potential PET-MAD-S proposed. For this record DFT relaxed all but the 57 held atoms of the slab's 114 (Ga₄₈N₄₈H₉F₉), in a periodic cell of 11.01 by 11.01 Å at 120° (1.05 nm²) that is 27.5 Å high.", "dft": "Plane-wave PAW DFT, with a cutoff of 570 eV (around which the plane waves fade out), a 2×2 mesh of k-points shifted from Γ by 0.5 and 0.5 of a step, Gaussian smearing of 0.01 eV and a dipole correction. Each gas is one molecule in a box, at the same cutoff. Structures were converged on r²SCAN+rVV10's own forces, to 0.03 eV/Å unless a doubt says otherwise, by our optimiser, in which a learned potential only chooses the next point. Each energy is then a single point with a search for lower electronic states, magnetic ones included. The values in HSE06-D3(BJ), rev-vdW-DF2, RPBE and ωB97M-V are such single points on r²SCAN+rVV10's structures, and not those methods' own minima or saddles. RPBE has no dispersion term, so can put a state that dispersion binds, as it does a large adsorbed molecule, far too high.", "search": "Paths were searched with the potential PET-MAD (PET-MAD-S 1.6, learned from r²SCAN without spin), with D3(BJ) added. From 3 choices of reacting atoms it relaxed 292 poses with the bonds half made, tried to climb from 18 of them to saddles, and drove the bonds from 30 other starts, and found 5 paths, repeats included. 2 of the lowest paths were then tried in DFT. A path, or another reaction altogether, may exist. Beside those counts, a second search from 27 new starts, with another learned potential, offered DFT no further path.", "zero_point_terms": "They are harmonic, from the vibrations of 11 atoms at and around the reacting bonds, with all the others held.", "warnings": "The optimiser's points go through the program's interface for dynamics, which can warn of a trajectory's energy whenever the search jumps to an unrelated structure. A real change of electronic state at a given structure shows against its single point, and is then listed as a doubt."}, "known_errors": ["This sort of step hasn't been checked against measurements. Where 17 saddles from the same search were set against experiments, mostly for small molecules on silicon and metals, r²SCAN+rVV10's energy from the gas was off by 0.38 eV on average (70% of their mean size), and too low in 16.", "In a random 44 steps with a whole barrier, a harder search from another seed moved that by a mean 0.04 eV (3%), and lowered no highest saddle by over 0.05 eV, but in two it found only a barrier 0.3 or 0.5 eV (5 or 48%) higher. Of eight with a partial or stray path, it lowered one by 1.05 eV (75% of those barriers' mean). Of 11 with no barrier, it gave a saddle in one. ", "Energies are electronic ones, extrapolated to no smearing, with no zero-point, thermal or entropy terms and no spin–orbit coupling. They hold for this slab and coverage, and the slab's size wasn't varied for this case."], "doubts": ["Some of these results are doubtful; see the notes after them."], "reacting_bonds": {"mechanism_searched": "The molecule's Cl goes to Ga. Its H is drawn towards N, but may end elsewhere.", "where_the_product's_search_began": "over two bonded atoms", "bonds_to_form": ["Ga87–Cl115"], "bonds_to_break": ["Cl115–H116"], "pairs_that_the_search_drew_together": ["N74–H116"], "bonds_free_to_break_or_stay": ["Ga87–N74"]}, "outcome": "No path for this step was found, so the barrier is unknown. The search ended thus: “It reacted in another way first.” The product is the lowest that a separate search with the potential found, relaxed by DFT.", "values": [{"quantity": "barrier", "definition": "No path was found.", "eV": null}, {"quantity": "reaction energy, with further reactions", "definition": "The energy of the surface after the step less that of the reactants apart. It's negative where the step releases energy. It isn't that of the equation as written, since other bonds have changed too (in the surface after the step, Ga87–F106 and Ga87–F107 parted).", "eV": {"r²SCAN+rVV10": -1.02, "HSE06-D3(BJ)": -0.73, "rev-vdW-DF2": -0.83, "RPBE": -0.27, "ωB97M-V": -0.9}, "agreement": "The slab's 4 methods with dispersion agree on the sign, and span 0.29 eV, or 28% of r²SCAN+rVV10's value. RPBE, without dispersion, has the same sign as r²SCAN+rVV10.", "zero_point_term_to_add_eV": {"r²SCAN+rVV10": 0.16}}], "states": {"about": "All of these are r²SCAN+rVV10's, unless a key names another method. An atom's number is its place in the cell, and a bonded neighbour is any atom within about 1.3 times the sum of the covalent radii, which at a saddle can be a mere contact. Energies count from the surface before the step, with any arriving gas far away. Stiff vibrations are the harmonic ones above 1300 cm⁻¹, of the atoms around the reacting bonds alone. A slab's gap and edges are those of the whole thin slab at its k-points, surface states and underside included, so they aren't the material's own. Those points omit Γ, so they can overstate even the slab's gap, and serve only to compare states. Where a molecule has no bound empty level, its LUMO is a state of its box. The dipole is the whole cell's, and is positive where its positive end is on top.", "in_order": [{"state": "the surface before the step", "is": "a minimum", "lengths_Å": {"Ga87–N74": 1.92}, "bonded_neighbours_Å": {"N74": "Ga62 1.89, Ga87 1.92, Ga86 1.93, Ga90 1.93", "Ga87": "N74 1.92, N75 1.98, N83 1.98, F107 2.18, F106 2.18"}, "bader_charges_e": {"N74": -1.66, "Ga87": 1.79}, "gap_eV": {"r²SCAN+rVV10": 2.93, "HSE06-D3(BJ)": 3.7}, "band_edges_from_the_vacuum_eV": {"r²SCAN+rVV10": {"highest_filled": -8.45, "lowest_empty": -5.52}, "HSE06-D3(BJ)": {"highest_filled": -9.04, "lowest_empty": -5.35}}, "dipole_e_Å": -2.35}, {"state": "the arriving gas", "is": "a molecule of HCl", "lengths_Å": {"Cl115–H116": 1.28}, "stiff_vibrations_per_cm": [2973], "bonded_neighbours_Å": {"Cl115": "H116 1.28", "H116": "Cl115 1.28"}, "bader_charges_e": {"Cl115": -0.29, "H116": 0.29}, "homo_lumo_gap_eV": {"r²SCAN+rVV10": 7.77, "HSE06-D3(BJ)": 8.29}}, {"state": "the surface after the step", "is": "a minimum", "energy_eV": -1.02, "lengths_Å": {"Ga87–Cl115": 2.32, "Cl115–H116": 3.55, "N74–H116": 1.03, "Ga87–N74": 2.02}, "stiff_vibrations_per_cm": [3342], "bonded_neighbours_Å": {"N74": "H116 1.03, Ga87 2.02, Ga90 2.04, Ga86 2.04", "Ga87": "N83 1.95, N75 1.95, N74 2.02, Cl115 2.32", "Cl115": "Ga87 2.32, Ga96 2.70, Ga92 2.71", "H116": "N74 1.03"}, "bader_charges_e": {"N74": -1.43, "Ga87": 1.7, "Cl115": -0.58, "H116": 0.41, "sum over the atoms from the gas": -0.17}, "gap_eV": {"r²SCAN+rVV10": 2.62, "HSE06-D3(BJ)": 3.42}, "band_edges_from_the_vacuum_eV": {"r²SCAN+rVV10": {"highest_filled": -8.07, "lowest_empty": -5.45}, "HSE06-D3(BJ)": {"highest_filled": -8.68, "lowest_empty": -5.26}}, "dipole_e_Å": -2.26, "other_bonds_since_the_reactants": "Ga85–F114, Ga86–F109, Ga88–F107, Ga90–F112, Ga91–F110, Ga92–Cl115, Ga95–F106 and Ga96–Cl115 formed, and Ga62–N74, Ga85–F109, Ga86–F106, Ga87–F106, Ga87–F107, Ga88–F108, Ga90–F107, Ga91–F112 and 1 more parted"}]}, "structures": {"about": "Positions in Å of the reacting groups and the atoms that hold them, with the vacuum along +z. The minima and saddles are r²SCAN+rVV10's. The slab is periodic in its plane, so two bonded atoms may be printed a cell apart.", "the surface before the step": "Ga62 3.70 0.00 12.72; N74 3.79 0.00 14.61; N75 0.97 1.56 14.84; N83 0.97 -1.56 14.83; Ga86 4.53 -1.63 15.33; Ga87 2.05 0.00 15.41; Ga90 4.54 1.63 15.33; Ga92 -0.91 -1.61 15.43; Ga96 -0.91 1.61 15.43; F106 3.11 -1.44 16.66; F107 3.12 1.43 16.66", "the surface after the step": "Ga62 3.68 0.00 12.46; N74 3.76 0.00 15.89; N75 1.01 1.57 14.71; N83 1.01 -1.56 14.71; Ga86 4.64 -1.82 15.60; Ga87 1.76 0.00 15.59; Ga90 4.64 1.82 15.60; Ga92 -0.82 -1.64 15.37; Ga96 -0.82 1.63 15.37; F106 2.51 -2.26 16.93; F107 2.52 2.26 16.93; Cl115 0.17 0.01 17.28; H116 3.70 0.00 16.92"}, "notes_on_the_results": {"doubts": ["The slab is undoped, so the field of the crystal's spontaneous polarisation isn't screened by carriers. In the pattern that was calculated for this cell, two F in three lean into uneven bridges.", "By the surface after the step, Ga87–F106 and Ga87–F107 parted too. The search didn't ask for that, and the energies include it.", "One of the potential's lowest adsorbed complexes reacted as DFT relaxed it, by this step or another, so there may be a way with no barrier."]}, "run_times": ["search for the step's paths with the learned potential PET-MAD and D3(BJ), 2 runs (116 atoms): 3,627 to 4,225 s each on 16 vCPUs (Intel Xeon).", "starts for a second search with the learned potential PET-MAD and D3(BJ), 2 runs (116 atoms): 268 to 283 s each on 8 vCPUs (AMD EPYC, Intel Xeon).", "searches for saddles and their ends with a learned potential, and not DFT, 2 runs (116 atoms): 5 to 11 s each on one shared H100.", "r²SCAN+rVV10 relaxation, with the learned potential PET-MAD choosing the steps, 9 runs (114 to 116 atoms): 94 to 1,700 s each on 16 vCPUs (AMD EPYC, AMD EPYC 9755, Intel Xeon).", "r²SCAN+rVV10 single point, with a search for lower electronic states, 9 runs (114 to 116 atoms): 122 to 403 s each on 16 vCPUs (AMD EPYC, Intel Xeon, Intel Xeon 6975P-C).", "r²SCAN+rVV10 relaxation of a molecule in the DFT code, with the learned potential PET-MAD choosing the steps (2 atoms): 14 s on 8 vCPUs (AMD EPYC).", "r²SCAN+rVV10 single point of a molecule in the DFT code, with a search for lower electronic states (2 atoms): 14 s on 8 vCPUs (AMD EPYC).", "r²SCAN+rVV10 search for saddles and their ends in the DFT code, with the learned potential PET-MAD choosing the steps, 2 runs (116 atoms): 6,739 to 8,503 s each on 16 vCPUs (AMD EPYC, Intel Xeon 6975P-C).", "search for the lowest product with the learned potential PET-MAD and D3(BJ) (116 atoms): 553 s on 16 vCPUs (AMD EPYC).", "rev-vdW-DF2 single point of a molecule in the DFT code, with a search for lower electronic states (2 atoms): 11 s on 8 vCPUs (AMD EPYC).", "RPBE single point of a molecule in the DFT code, with a search for lower electronic states (2 atoms): 6 s on 8 vCPUs (AMD EPYC).", "HSE06-D3(BJ) single point of a molecule in the DFT code, with a search for lower electronic states (2 atoms): 11 s on 8 vCPUs (AMD EPYC).", "ωB97M-V single point of a molecule in the DFT code, with a search for lower electronic states (2 atoms): 27 s on 8 vCPUs (AMD EPYC).", "rev-vdW-DF2 single point, with a search for lower electronic states, 2 runs (114 to 116 atoms): 102 to 145 s each on 16 vCPUs (AMD EPYC, Intel Xeon).", "RPBE single point, with a search for lower electronic states, 2 runs (114 to 116 atoms): 94 s each on 16 vCPUs (AMD EPYC).", "HSE06-D3(BJ) single point, with a search for lower electronic states, 2 runs (114 to 116 atoms): 951 to 1,337 s each on 16 vCPUs (AMD EPYC, Intel Xeon).", "ωB97M-V single point, with a search for lower electronic states, 2 runs (114 to 116 atoms): 3,413 to 5,203 s each on 16 vCPUs (AMD EPYC, AMD EPYC 9755).", "r²SCAN+rVV10 force constants by finite differences in the DFT code, 2 runs (114 to 116 atoms): 1,337 to 1,370 s each on 16 vCPUs (AMD EPYC, Intel Xeon).", "r²SCAN+rVV10 force constants by finite differences in the DFT code (2 atoms): 23 s on 8 vCPUs (AMD EPYC)."]}